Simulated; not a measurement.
{"formula": "AgSn2(PO4)3", "space_group": "R-3c", "property": "electronic permittivity and Born charges", "method": {"name": "HSE06 perturbation theory, with the ions held, on the structure from r²SCAN", "program": "dft", "known_error": "In our tests of HSE06 on 19 crystals without moments, the electronic permittivity was typically 2% from the measured one, and at worst 35% too low."}, "notes": ["The indices and the reflectance, at normal incidence, hold well below the gap and above the vibrations, and the polarisability is by Clausius and Mossotti's relation. A single permittivity is a mean over directions, and the single index and the reflectance follow from the mean electronic permittivity. The principal indices are listed lowest first, and the birefringence is their spread.", "Tensors have x along a and y in the plane of a and b, and a Born tensor is that of the atom at its site's listed position, with a row for each direction of the field. An element's sites are numbered in the structure's order.", "The values leave out spin–orbit coupling.", "The remaining notes are on the crystal's structure and ground state.", "r²SCAN puts Cu's and Ag's filled d levels too high, so such a compound's gap is typically 0.8 to 1.5 eV too narrow, and can close."], "caution": "Some of these results are doubtful; see the notes after them.", "values": {"electronic_permittivity": 2.71, "refractive_index": 1.65, "principal_refractive_indices": [1.641, 1.641, 1.66], "birefringence": 0.02, "reflectance_below_the_gap": 0.06, "electronic_polarisability_Å3_per_formula_unit": 21.2, "electronic_permittivity_tensor": [[2.69, 0, 0], [0, 2.69, 0], [0, 0, 2.76]], "born_charges_e": [{"site": "Ag", "mean": 1.39, "tensor": [[1.21, 0.02, 0], [-0.02, 1.21, 0], [0, 0, 1.75]]}, {"site": "Sn", "mean": 4.51, "tensor": [[4.42, -0.05, 0], [0.05, 4.42, 0], [0, 0, 4.7]]}, {"site": "P", "mean": 3.88, "tensor": [[4.09, 0, 0], [0, 3.98, -0.07], [0, -0.32, 3.58]]}, {"site": "O1", "mean": -1.87, "tensor": [[-1.36, 0.75, 0.16], [0.79, -2.78, -0.29], [0.25, -0.46, -1.47]]}, {"site": "O2", "mean": -1.81, "tensor": [[-1.41, 0.46, 0.58], [0.51, -1.83, -0.92], [0.54, -0.77, -2.18]]}]}, "structure": {"cell": {"a": 8.658, "c": 22.618}, "sites": [["Ag", "6b", 0, 0, 0], ["Sn", "12c", 0, 0, 0.147], ["P", "18e", 0.2915, 0, 0.25], ["O", "36f", 0.0232, 0.1899, 0.9114], ["O", "36f", 0.0275, 0.2089, 0.1942]], "relaxed_in": "r²SCAN", "starting_structure": "a calculated one from the Materials Cloud three-dimensional crystals database, as copied in the data set Massive Atomic Diversity"}, "ground_state": {"method": "r²SCAN", "program": "dft", "energy_above_hull_meV_per_atom": 0, "magnetic_order": "none"}, "notes_on_the_results": {"notes": ["The structure's stability wasn't tested in HSE06. In r²SCAN a vibration at Γ is imaginary, at 68i cm⁻¹."]}, "run_times": {"this_property": ["HSE06 single point (36 atoms, 9 k-points): 26 s on 16 vCPUs (AMD EPYC).", "HSE06 DFPT permittivity and Born charges with their ground state (36 atoms, 9 k-points): 3.8 min on 32 vCPUs (AMD EPYC).", "Together these used 2.1 vCPU-hours."]}}